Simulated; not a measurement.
{"formula": "Pt2Ga", "space_group": "Pnma", "property": "orbital make-up of the electronic states", "method": {"name": "r²SCAN, with Löwdin's projections of the states", "program": "our DFT code", "known_error": "In our tests on 61 crystals, our DFT code and VASP agreed within 0.05 eV on a centre and 1 point on a share nine times in ten, but another choice of orbitals often changes a share by 10 to 60% of itself, and typically moves a centre by 0.1 eV, or by 0.3 for an early metal's d and 0.7 for a metal's p."}, "notes": ["Our DFT code projects the states on free atoms' orbitals, made orthogonal by Löwdin's method, and our own script averages over energy, so counts and shares are approximate.", "A shell's centre is the mean energy of the middle 80% of its filled states, over all its element's atoms, and its marks are the means around their 10% and 90% points. Its count includes its share of the bonds, so a formally empty shell has one too.", "Energies are from the Fermi level, and states are counted down to −12 eV, or −17 for Ga 4s and Ga 4p. A shell may have gaps between its marks, so its centre is a mean and needn't be a level. Weight in a distant band can pull a mark far out, and the centre too.", "Densities of states are of both spins, and are converged to about 5%, except beside narrow peaks and in dips. Those at the Fermi level are averaged over about 0.1 eV, so beside a steep edge they take in its tail.", "The rest of the states lies in shells that aren't named, such as most elements' outer s, or in no orbital, as between the atoms. Most metals' empty p shells aren't projected on, so their neighbours' counts and shares take in part of that weight.", "These states are calculated without spin–orbit coupling, which would split Pt 5d."], "structure": {"cell": {"a": 5.524, "b": 4.076, "c": 7.936}, "sites": [["Pt", "4c", 0.0432, 0.25, 0.2056], ["Pt", "4c", 0.1577, 0.25, 0.5701], ["Ga", "4c", 0.1981, 0.25, 0.8951]], "relaxed_in": "r²SCAN", "starting_structure": "a calculated one from the Alexandria database"}, "values": {"filled_shells": {"Pt 5d": {"electrons_per_atom": 9.0, "centre_eV": -3.47, "lower_mark_eV": -5.9, "upper_mark_eV": -1.3}, "Ga 4s": {"electrons_per_atom": 1.1, "centre_eV": -7.81, "lower_mark_eV": -10.1, "upper_mark_eV": -2.3}, "Ga 4p": {"electrons_per_atom": 2.2, "centre_eV": -4.81, "lower_mark_eV": -8.1, "upper_mark_eV": -1.4}}, "states_at_the_fermi_level_per_eV_per_atom": 0.37, "mean_states_per_eV_per_atom_in_ranges_from_the_fermi_level": {"−1.5 to 0 eV": 0.59, "−0.3 to 0 eV": 0.35, "0 to 0.3 eV": 0.35, "0 to 1.5 eV": 0.28}, "shares_at_the_fermi_level_percent": {"Pt 5d": 63, "Ga 4p": 21, "Ga 4s": 5, "the rest": 10}, "states_at_the_fermi_level_per_eV_per_atom_of_its_element": {"Pt 5d": 0.35, "Ga 4s": 0.059, "Ga 4p": 0.23}}, "ground_state": {"method": "r²SCAN", "program": "our DFT code", "energy_above_hull_meV_per_atom": 0, "magnetic_order": "none"}, "notes_on_the_results": {"notes": ["Within 1.5 eV of the Fermi level the density of states, per eV and atom and averaged over about 0.1 eV, is highest (1.11) at the lower end of that range. Within 1.5 eV of the Fermi level it is lowest (0.16) at +0.70 eV."]}, "run_times": {"this_property": ["Our DFT code, r²SCAN single point with density of states (12 atoms, 315 k-points, 1,728-point k-mesh for the density of states): 81 s on 16 vCPUs (Intel Xeon)."]}}